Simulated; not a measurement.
{"formula": "RhPt2Zn", "space_group": "P4/mmm", "property": "plasma frequency and Fermi velocity", "method": {"name": "r²SCAN", "program": "The DFT code and BoltzTraP2 26.3.1", "known_error": "In our tests on 28 metals, its plasma frequencies missed the measured ones by 13% in the median and were mostly too high, most of all in the magnets Fe and FeSn, at 1.7 and 2.6 times the measured."}, "notes": ["BoltzTraP2 interpolated the bands from 1071 irreducible k-points. The sums over the Fermi surface are at 300 K, without spin–orbit coupling. The plasma frequency is Drude's, unscreened. All electrons are taken to have one mean free path λ, which isn't calculated. Correlations that make electrons heavier are left out.", "These are the figures of the magnetic order that is given, and can change much with that order.", "The remaining notes are on the crystal's structure and ground state.", "The magnetic orders were compared without spin–orbit coupling, which is strong on Rh, and can change which is lowest.", "r²SCAN can give a metal moments that are too large, or that the real one lacks, and can choose the wrong order."], "values": {"plasma_frequency_eV": 5.66, "rms_fermi_velocity_1e5_m_per_s": 5.61, "resistivity_times_mean_free_path_1e-16_ohm_m2": 9.56, "lowest_plasma_frequency_eV": 3.6, "highest_plasma_frequency_eV": 6.45, "resistivity_times_mean_free_path_along_best_axis_1e-16_ohm_m2": 7.29, "resistivity_times_mean_free_path_along_worst_axis_1e-16_ohm_m2": 25.4}, "structure": {"cell": {"a": 2.762, "c": 7.576}, "sites": [["Rh", "1a", 0, 0, 0], ["Pt", "2h", 0.5, 0.5, 0.2578], ["Zn", "1b", 0, 0, 0.5]], "relaxed_in": "r²SCAN", "starting_structure": "a calculated one from the Alexandria database"}, "ground_state": {"method": "r²SCAN", "program": "dft", "energy_above_hull_meV_per_atom": 40, "magnetic_order": "antiferromagnetic"}, "notes_on_the_results": {"notes": ["The plasma frequency is 6.45 eV in the ab plane and 3.60 along c, with a root mean square of 5.66. On their own k-mesh, these sums have 0.56 states per eV and atom at the Fermi level.", "The resistivity times λ is 7.29 × 10⁻¹⁶ Ω m² in the ab plane and 25.4 along c, with a harmonic mean of 9.56.", "The remaining notes are on the crystal's structure and ground state.", "The crystal lies 40 meV per atom above another structure of this formula, one from Alexandria in space group Cmmm."]}, "run_times": {"this_property": ["r²SCAN single point with band energies, 8 runs (8 atoms, 1,734 k-points, spin-polarised): from 12 s (bands at 536 k-points) to 43 s (bands at 320 k-points) on 16 vCPUs, summing to 3.4 min.", "BoltzTraP2, band interpolation and Boltzmann transport, 4 runs (8 atoms, 28 bands): from 12 s (84 irreducible k-points) to 31 s (1,071 irreducible k-points) on 4 vCPUs (AMD EPYC), summing to 73 s.", "Together these used 60 vCPU-minutes."]}}